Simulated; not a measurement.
{"conductor": "Cu (fcc)", "boundary": "Σ11 (77-1)/(-5-57)[1-10] asymmetric tilt boundary", "disorientation_deg": 50.5, "series": ["The resistance of grain boundaries in Cu (fcc): the misorientation of the (113) twin, on other planes through [1-10]", "The resistance of the Σ11 (77-1)/(-5-57)[1-10] asymmetric tilt boundary in cubic conductors"], "method": "Landauer transmission at zero bias between two semi-infinite perfect crystals, from plane-wave PAW DFT in our DFT code, in r²SCAN, PBEsol and LAK (the meta-GGA of Lebeda, Aschebrock and Kümmel), all on one structure. The junction's potential comes from a slab of 154 atoms, with about 15 Å or more of each crystal, k-points that span 38 Å or more, a Gaussian smearing of 0.1 eV and no search for lower electronic states. The program then solved that slab again with Fermi–Dirac occupations at 300 K, on k-points that it chose for an error of 1% in the resistance (666 inequivalent ones in r²SCAN, where the table of runs counts the first run's). Each crystal's potential comes from a bulk run of its own. The plane waves fade out smoothly around 450 eV in r²SCAN, 360 eV in PBEsol and 570 eV in LAK. The conductance per area, G, is averaged over the electrons' energies at 300 K, with the atoms at rest, and is summed over 883 inequivalent k-points in r²SCAN, which the program refined. With G₁ and G₂ the perfect crystals' ballistic conductances, the specific resistance is 1/G − (1/G₁ + 1/G₂)/2, a formula that takes the arriving electrons' directions to be randomised. 1 fΩ m² is 10⁻¹⁵ Ω m².", "structure_found_by": "The clean boundary is flat, ordered and at 0 K. 6,661 trials on interatomic potentials, ranked by the learned potential PET-MAD, proposed its forms. r²SCAN relaxed the best in a periodic bicrystal, whose boundaries are about 13 Å apart, and this is the lowest that ended soundly, or the simplest that ties with it. It was then set between two perfect crystals at r²SCAN's lattice, which were held at the offset of that bicrystal's grains, and r²SCAN relaxed the 25 Å between them again, in a slab with about 7 Å or more of each.", "tests": "On 15 ordered grain boundaries in 11 conductors, 25 Å of each crystal in the slab changed the resistance by at most 0.5%. Relaxing a region about 10 Å thicker around each of those boundaries changed its resistance by at most 2%. As a second code, SIESTA with TBtrans repeated 200 of our smaller ordered boundaries in PBEsol, on the same structures and by the same formula. Of those, 95 had a guest, and 183 were drawn at random. It gave no result on 2 more. Our DFT code's whole resistance differed from SIESTA's by a median 1.3%, and by at most 20%.", "lab_check": "This method missed its lab check. As a share of what measured polycrystals show for each boundary crossed, which is itself uncertain by up to twofold, the median resistance of clean coincidence boundaries was about 90% in Al, 20% in Cu and 20% in Ni. Against less certain measurements it was about 50% in Au and 80% in Mo. Aluminium's coherent twin resisted 9 times as much as in its one measurement, in each of two programs. Earlier studies by this method missed too, as real boundaries in bulk metals resisted more than the calculated ones.", "doubts": ["Some of these results are doubtful; see the notes after them."], "results": {"r²SCAN": {"specific_resistance_fOhm_m2": 0.187, "conductance_per_fOhm_m2": 0.9419, "perfect_crystal's_ballistic_conductance_per_fOhm_m2": {"lower grain": 1.17, "upper grain": 1.12}, "percent_of_channels_reflected": {"lower grain": 19.5, "upper grain": 15.7}, "percent_that_must_reflect_for_want_of_a_channel_at_the_same_wavevector_of_this_cell": {"lower grain": 8.0, "upper grain": 3.0}, "program's_estimate_of_the_k_sum's_error_in_the_conductance_percent": 0.3}, "PBEsol": {"specific_resistance_fOhm_m2": 0.185, "conductance_per_fOhm_m2": 0.9439, "perfect_crystal's_ballistic_conductance_per_fOhm_m2": {"lower grain": 1.17, "upper grain": 1.12}, "percent_of_channels_reflected": {"lower grain": 19.4, "upper grain": 15.4}, "percent_that_must_reflect_for_want_of_a_channel_at_the_same_wavevector_of_this_cell": {"lower grain": 8.0, "upper grain": 3.0}, "program's_estimate_of_the_k_sum's_error_in_the_conductance_percent": 0.3}, "LAK": {"specific_resistance_fOhm_m2": 0.192, "conductance_per_fOhm_m2": 0.9358, "perfect_crystal's_ballistic_conductance_per_fOhm_m2": {"lower grain": 1.17, "upper grain": 1.12}, "percent_of_channels_reflected": {"lower grain": 19.9, "upper grain": 16.1}, "percent_that_must_reflect_for_want_of_a_channel_at_the_same_wavevector_of_this_cell": {"lower grain": 8.0, "upper grain": 4.0}, "program's_estimate_of_the_k_sum's_error_in_the_conductance_percent": 0.3}}, "range_across_methods_as_percent_of_their_mean": 4.1, "resistivity_that_one_such_boundary_across_a_line_every_10_nm_would_add_uOhm_cm": {"r²SCAN": 1.87, "PBEsol": 1.85, "LAK": 1.92}, "the_boundary": {"about": "In r²SCAN, for the clean boundary in the periodic bicrystal. A bond joins atoms within 3.05 Å. An atom is disturbed if its neighbours lie, as a root mean square, over a tenth of the shortest bond from their places in either grain. The grains are distorted even in their middles, so the bicrystal's two boundaries interact. ", "lattice_constants_A": [3.576, 3.576, 3.576], "energy_J_m2": 0.737, "excess_volume_A3_per_A2": 0.22, "repeat's_area_A2": 31.8, "the_boundary's_plane_is": "no mirror or glide plane", "disturbed_atoms_per_nm2": 47.2, "net_bonds_missing_per_nm2": 3.1, "shortest_distances_A": {"bicrystal": {"Cu–Cu": 2.34}, "bulk": {"Cu–Cu": 2.53}}}, "its_electrons": {"method": "r²SCAN", "percent_reflected_at_0.15_eV_below_the_Fermi_level_at_it_and_0.15_eV_above": [17, 18, 18], "least_and_most_Bader_charge_e": {"between_the_crystals": {"Cu": [-0.04, 0.03]}, "in_the_lower_crystal": {"Cu": 0.0}}}, "structure": {"repeat_in_the_plane_A": [[2.5284, 0.0, 0.0], [-1.2642, 12.5785, 0.0]], "lower_crystal": {"fills_the_heights_below_A": 0.361, "vectors_A": [[-2.5284, 0.0, 0.0], [1.2642, -12.5785, 0.0], [0.0, 3.5575, 0.3594]], "atoms_A": [["Cu", 0.0, 10.8, 6.29]]}, "atoms_between_A": [["Cu", 0.0, 4.195, 0.539], ["Cu", 0.0, 7.747, 0.896], ["Cu", 0.0, 11.304, 1.26], ["Cu", 1.264, 2.292, 1.62], ["Cu", 1.264, 5.845, 1.981], ["Cu", 1.264, 9.392, 2.334], ["Cu", 0.0, 0.381, 2.69], ["Cu", 0.0, 3.953, 3.059], ["Cu", 0.0, 7.488, 3.414], ["Cu", 0.0, 11.035, 3.767], ["Cu", 1.264, 2.049, 4.126], ["Cu", 1.264, 5.606, 4.512], ["Cu", 1.264, 9.118, 4.85], ["Cu", 0.0, 0.115, 5.181], ["Cu", 0.0, 3.726, 5.584], ["Cu", 0.0, 7.235, 5.96], ["Cu", 0.0, 10.748, 6.273], ["Cu", 1.264, 1.801, 6.6], ["Cu", 1.264, 5.383, 7.076], ["Cu", 1.264, 8.843, 7.396], ["Cu", 1.264, 12.416, 7.639], ["Cu", 0.0, 3.487, 8.088], ["Cu", 0.0, 6.99, 8.577], ["Cu", 0.0, 10.479, 8.792], ["Cu", 1.264, 1.53, 9.021], ["Cu", 1.264, 5.112, 9.658], ["Cu", 1.264, 8.652, 9.964], ["Cu", 1.264, 12.148, 10.077], ["Cu", 0.0, 3.153, 10.558], ["Cu", 0.0, 6.656, 11.263], ["Cu", 1.264, 1.158, 11.384], ["Cu", 0.0, 10.533, 11.462], ["Cu", 1.264, 4.601, 12.22], ["Cu", 1.264, 8.552, 12.341], ["Cu", 0.0, 2.497, 13.007], ["Cu", 1.264, 0.241, 13.522], ["Cu", 1.264, 6.509, 13.781], ["Cu", 1.264, 10.686, 13.711], ["Cu", 0.0, 8.582, 14.424], ["Cu", 0.0, 4.453, 14.517], ["Cu", 1.264, 2.313, 15.134], ["Cu", 0.0, 0.172, 15.61], ["Cu", 0.0, 10.631, 15.917], ["Cu", 0.0, 6.389, 16.128], ["Cu", 1.264, 8.502, 16.479], ["Cu", 1.264, 4.262, 16.742], ["Cu", 0.0, 2.109, 17.28], ["Cu", 0.0, 12.537, 17.724], ["Cu", 1.264, 10.403, 18.094], ["Cu", 1.264, 6.109, 18.456], ["Cu", 0.0, 8.237, 18.524], ["Cu", 0.0, 3.968, 18.964], ["Cu", 1.264, 1.809, 19.442], ["Cu", 1.264, 12.225, 19.861], ["Cu", 0.0, 10.065, 20.237], ["Cu", 1.264, 7.886, 20.59], ["Cu", 0.0, 5.752, 20.731], ["Cu", 1.264, 3.609, 21.172], ["Cu", 0.0, 1.449, 21.605], ["Cu", 0.0, 11.858, 22.0], ["Cu", 1.264, 9.687, 22.366], ["Cu", 0.0, 7.516, 22.696], ["Cu", 1.264, 5.376, 22.962], ["Cu", 0.0, 3.231, 23.365], ["Cu", 1.264, 1.068, 23.764], ["Cu", 1.264, 11.478, 24.137], ["Cu", 0.0, 9.307, 24.497], ["Cu", 1.264, 7.144, 24.835], ["Cu", 0.0, 4.998, 25.163], ["Cu", 1.264, 2.846, 25.541]], "upper_crystal": {"fills_the_heights_above_A": 25.734, "vectors_A": [[2.5284, 0.0, 0.0], [1.2642, 12.5785, 0.0], [-1.2642, -2.1599, 0.3594]], "atoms_A": [["Cu", 0.0, 14.402, 19.445]]}}, "notes_on_the_results": {"doubts": ["Few or none of the search's random starts led straight to this form, so a lower one may well exist.", "The bicrystal in which it was searched was distorted even in its grains' middles, so thicker grains may have another form."]}, "run_times": ["r²SCAN relaxation between two leads, in our DFT code (108 atoms): 14 s on one H200.", "r²SCAN transmission in our DFT code (154 atoms): 2,981 s on one H200.", "PBEsol transmission in our DFT code (154 atoms): 1,277 s on one H200.", "LAK transmission in our DFT code (154 atoms): 4,032 s on one H200."]}